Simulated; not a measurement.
{"step": "Al(CH3)I* → Al(CH3)* + I*", "face": "Mo(111)", "about": "Part of a network of reactions for the thermal atomic layer deposition of Mo on itself. The slab was cut from the crystal at rev-vdW-DF2's lattice (a = 3.149 Å), and is 9.7 Å thick, with its lowest 50% of atoms held. In rev-vdW-DF2 its surface energy is 8% above that of the lowest face that was tried, (110). In rev-vdW-DF2's tests of this slab with Cl, CO and an adatom, a finer k-mesh than the energies' moved an energy of adsorption by up to 0.03 eV (1.5%), a wider cell (where the site was the same) by 0.010 eV (0.6%), and more held layers by 0.06 eV (3.7%), where the percentages are of those energies' mean size.", "method": "Plane-wave PAW DFT in our DFT code. rev-vdW-DF2 made the structures and vibrations, from starts that learned potentials proposed, and r²SCAN+rVV10, optB88-vdW and RPBE are single points on those structures. optB88-vdW is close kin to rev-vdW-DF2, so their agreement shows little, and RPBE has no dispersion, so it binds large fragments too weakly. A star marks what is adsorbed. Each fragment is alone in its cell on a clean face, where a film that grows is crowded and rough. Energies are electronic, with no zero-point energy unless they say so. The slab is Mo84, with its lowest 42 atoms held, in a cell of 1.20 nm² by 25 Å, with a dipole correction. Its k-mesh is 2×2 shifted for structures and 3×3 shifted for energies, which are extrapolated from a Gaussian smearing of 0.2 eV. Each energy had a search for lower electronic states. rev-vdW-DF2's also tested for a magnet, and the other methods have spin only where it found one. Wavenumbers are with the slab held still, so by the reduced mass the stretch of a bond to one of its atoms is too low, by up to about half where that atom is much the lighter. Reactants and products are each at their lowest found, and apart, from runs that aren't among those timed here. Atoms count as bonded within 1.22 times the sum of their covalent radii plus 0.1 Å, and hollows of different stacking aren't told apart.", "search": "The learned potential PET-MAD began 18 scans and 40 guesses with the bonds half made, and refined the lowest, which it also tried at 24 other places. Another learned potential climbed from 32 copies of the lowest tops. DFT tried 3 of the lowest paths, and a lower one may exist. Moves between sites and conformers are taken to be faster than the step. One calculator jumped between all these structures, which is the likely cause of any warning on its trajectory's energy.", "known_errors": ["Against 15 barriers of small molecules on Ru, Rh, Ir and NiAl, derived from measurements (three are those of functionals that match molecular beams, one of them RPBE), the mean absolute error was 0.41 eV (46% of the mean size) in rev-vdW-DF2, 0.50 (55%) in r²SCAN+rVV10, 0.35 (39%) in optB88-vdW and 0.16 (18%) in RPBE. On average rev-vdW-DF2 put the 7 from the gas 0.56 eV (77%) too low, the 5 splittings on the surface 0.29 eV (31%) too low and the 3 recombinations 0.28 eV (22%) too high. In rev-vdW-DF2, 29 differences between them of over 0.2 eV (0.87 on average) were 58% off, and 86% had the right sign. So rev-vdW-DF2 missed our pass mark (0.2 eV and 25%, with differences under 50% off and 85% right in sign). RPBE met it. Trends between faces are barely tested. No measured case had a halogen, a precursor or a large ligand, or was on Mo or a silicide.", "In all 26 whole reactions that were checked against tabulated enthalpies (of metal halides, carbonyls and RuO₄), all four methods put the way from the gaseous precursor to the film too far uphill, by a mean 1.6 to 1.9 eV a molecule (47% to 57% of the mean size). Their spread doesn't show this error, and how it's shared among the steps is unknown.", "A random 162 steps were searched again on PET-MAD alone, about three times as hard and from another seed. In rev-vdW-DF2 its top was over 0.1 eV lower (about 14% of a typical barrier) in 24, and that much higher in 11. Only 10 of the lower ones were converged saddles that lead to the products, and those were at most 0.5 eV lower.", "As a test of the program alone, VASP made r²SCAN+rVV10 single points on the same structures for 1099 steps of smaller fragments without spin. Its barriers differed from our DFT code's by a mean 0.004 eV (0.6% of their mean size), and by at most 0.03."], "outcome": "On the lowest proposed path DFT found no saddle, and its start relaxed straight to the products. The top is no stationary point: DFT relaxed it with its reacting coordinates held where PET-MAD's path was highest, and with springs on any other bond within the adsorbate that was about to part.", "top_above_the_reactants_eV": {"rev-vdW-DF2": -0.01, "r²SCAN+rVV10": -0.06, "optB88-vdW": 0.03, "RPBE": 0.1, "range": "0.16 eV, of values near zero (0.09 eV without RPBE)"}, "reaction_energy_eV": {"rev-vdW-DF2": -0.57, "r²SCAN+rVV10": -0.67, "optB88-vdW": -0.55, "RPBE": -0.49, "range": "0.18 eV, 32% of their mean size (0.12 eV without RPBE)", "signs": "agree"}, "rates": {"about": "By transition-state theory, at kT/h over the highest in free energy of the top and the two sides, with no tunnelling, diffusion or count of equivalent paths. Where two fragments meet, a constant is per site, and is to be multiplied by both coverages. The adsorbate's atoms vibrate harmonically on a rigid slab, with imaginary modes and those under 50 cm⁻¹ raised to that, which understates the entropy of what is loosely bound.", "°C": [200, 300, 400], "forward": {"rev-vdW-DF2_zero_point_change_to_the_top_eV": -0.01, "rev-vdW-DF2_prefactor_over_the_top_at_300_°C_per_s": "3.2e+12", "log10_rate_constant_per_s": {"rev-vdW-DF2": [12.7, 12.7, 12.7], "r²SCAN+rVV10": [13.0, 13.1, 13.1], "optB88-vdW": [12.3, 12.3, 12.4], "RPBE": [11.6, 11.7, 11.9], "range": [1.4, 1.4, 1.2], "range_without_RPBE": [0.7, 0.8, 0.7]}}, "backward": {"rev-vdW-DF2_zero_point_change_to_the_top_eV": 0.0, "rev-vdW-DF2_prefactor_over_the_top_at_300_°C_per_s": "1.9e+12", "log10_rate_constant_per_s": {"rev-vdW-DF2": [6.2, 7.3, 8.0], "r²SCAN+rVV10": [5.5, 6.9, 7.7], "optB88-vdW": [6.0, 7.1, 7.9], "RPBE": [6.0, 7.1, 7.9], "range": [0.7, 0.4, 0.3], "range_without_RPBE": [0.7, 0.4, 0.3]}}}, "in_rev-vdW-DF2": {"apart": {"Al(CH3)I*": "Al to 7 Mo; C to 1 Mo; I to 1 Mo", "Al(CH3)*": "Al to 7 Mo; C to 1 Mo", "I*": "I to 3 Mo"}, "along_the_path": {"top": {"eV_against_the_top_on_the_structures_mesh": 0.0, "parting_Al1–I6_Å": 3.0, "bonded": "Al to 7 Mo; C to 1 Mo; I to 3 Mo"}, "after": {"eV_against_the_top_on_the_structures_mesh": -0.28, "parting_Al1–I6_Å": 3.8, "bonded": "Al to 7 Mo; C to 1 Mo; I to 3 Mo"}}, "at_the_top": {"bonds_to_the_slab_Å": {"Al1–Mo(s)": [2.58, 2.59, 2.85, 2.91, 2.92, 2.98, 3.29], "C2–Mo(s)": [2.36], "I6–Mo(s)": [2.85, 3.07, 3.38]}, "own_bonds_Å": {"Al1–C2": 2.14, "C2–H3": 1.11, "C2–H4": 1.11, "C2–H5": 1.1, "Al1–I6": 3.0}, "bader_charge_e": -0.11, "bader_charges_e": {"Al1": 1.05, "C2": -0.71, "H3": 0.02, "H4": 0.02, "H5": 0.02, "I6": -0.51}, "work_function_eV": {"clean": 4.27, "with_it": 4.0}, "d_band_centre_of_the_bonded_atoms_when_clean_eV": -0.16, "largest_move_of_a_slab_atom_Å": 0.17, "wavenumbers_cm-1": "28i 18 87 100 141 158 193 239 288 432 472 601 1158 1364 1369 2866 2919 2963", "structure_Å": "Al1 0.00 0.00 0.99; C2 1.63 -0.23 2.35; H3 2.42 0.54 2.49; H4 0.88 0.00 3.14; H5 2.02 -1.23 2.61; I6 -2.63 0.88 2.12; Mo(s) -0.21 0.09 -1.59; Mo(s) -2.77 0.57 -0.71; Mo(s) 0.60 -2.32 -0.68; Mo(s) 1.44 2.01 -0.68; Mo(s) -1.07 2.54 0.06; Mo(s) 2.40 -0.42 0.12; Mo(s) -1.91 -1.90 0.05; Mo(s) -5.30 1.07 0.04"}}, "notes": ["In r²SCAN+rVV10 the top lies below the reactants or the products, so the barrier is only the rise to the higher of those."], "run_times": ["a search for a fragment's poses with the learned potential PET-MAD (90 atoms): 687 s on 16 vCPUs (Intel Xeon).", "a search for a step's saddles with the learned potential PET-MAD (90 atoms): 1,034 s on 16 vCPUs (Intel Xeon).", "rev-vdW-DF2 search for a saddle and its ends in our DFT code, with the learned potential PET-MAD choosing the steps, 2 runs (90 atoms): 1,948 to 5,846 s each on 16 vCPUs (Intel Xeon).", "rev-vdW-DF2 relaxation of a slab in our DFT code (84 atoms): 71 s on 16 vCPUs (Intel Xeon).", "rev-vdW-DF2 single point on a slab in our DFT code, with a search for lower electronic states, 3 runs (84 to 90 atoms): 55 to 929 s each on 16 vCPUs (AMD EPYC, Intel Xeon).", "r²SCAN+rVV10 single point on a slab in our DFT code, with a search for lower electronic states, 2 runs (84 to 90 atoms): 183 to 836 s each on 16 vCPUs (AMD EPYC, Intel Xeon).", "optB88-vdW single point on a slab in our DFT code, with a search for lower electronic states, 2 runs (84 to 90 atoms): 81 s each on 16 vCPUs (AMD EPYC, Intel Xeon).", "RPBE single point on a slab in our DFT code, with a search for lower electronic states, 2 runs (84 to 90 atoms): 151 to 168 s each on 16 vCPUs (Intel Xeon).", "searches for saddles and their ends with a learned potential, and not DFT (90 atoms): 24 s on one shared H100.", "rev-vdW-DF2 force constants of an adsorbate by finite differences in our DFT code (90 atoms): 1,362 s on 16 vCPUs (AMD EPYC)."]}